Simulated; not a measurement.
{"material": "amorphous SiO₂/largely crystalline HfO₂ with an oxide layer of 75% Lu and 25% V", "family": "dipole layers between amorphous silica and largely crystalline hafnia", "design": {"dopant": "Lu", "codopant": "V", "share": 25}, "added_cations_1e14_per_cm2": {"Lu": 5.44, "V": 1.81}, "method": "Learned potentials made this structure. NEP89 quenched the two films, and PET-MAD relaxed them, and then, with every mass set to 25 u, melted the middle of the stack at 5000 K, held it at 3200 K for 4.5 ps, cooled it to 1400 K in 9 ps and then to 100 K, and relaxed it. r²SCAN at 500 eV (PAW, Γ point, dipole correction) then relaxed it for up to 12 steps, towards 0.12 eV/Å. Atoms tagged 0 stayed where the potentials put them, and those tagged 2 moved as one body. The undoped stacks' and crystalline oxides' values were calculated beforehand in the DFT code, with the same PAW files. A threshold shift is the vacuum step of a blank, which is the same stack with a layer of HfO₂, less this stack's.", "check_against_measurements": "This method missed its check: for six elements, differences between mean shifts were 0.32 V off, where 0.25 was allowed and predicting no change gives 0.44. That supports a large change's direction, and not its size. The other quantities are unchecked. No measured shift was compared for Lu. No measured shift was compared for V.", "limits": "There is no silicon channel, gate metal or fixed charge, and the layer was put at the interface by hand. The potentials have no explicit long-range electrostatics. PET-MAD's energies favour large dipoles more than r²SCAN's do, so it probably exaggerates differences between layers. The slab's free faces can set its gap. The melt's height is fixed by an assumed volume for each oxide, which the added thickness mostly repeats.", "note": "This is one small glass. Its step scatters from glass to glass by 0.6 to 1.2 V, depending on the layer, so only the mean of many is a prediction. A state's shares are as the DFT code divides it among the atoms, and another division would give other shares.", "zero_of_the_shifts": "The blank only adds HfO₂ to HfO₂, which should shift nothing, yet its vacuum step lies 0.26 ± 0.05 V from that of the stack with no layer, for an unknown cause. So the zero of these shifts is unsure by about that much, and those from the blank were mostly more negative than the measured ones. This layer's mean shift is negative from the blank and positive from the stack with no layer, so the calculation doesn't show which way it moves a threshold.", "threshold_shift_of_all_cells_V": {"mean": -0.107, "standard_error": 0.081, "cells": 127, "mean_from_the_stack_with_no_layer": 0.166}, "r2SCAN": {"vacuum_step_hafnia_less_silica_eV": -1.512, "slab_gap_eV": 2.688, "highest_filled_state_shares": {"O": 0.92, "Si": 0.03, "Hf": 0.0, "Lu": 0.05, "V": 0.0}, "lowest_empty_state_shares": {"O": 0.27, "Si": 0.0, "Hf": 0.01, "Lu": 0.02, "V": 0.7}, "threshold_shift_V": 0.458, "largest_force_left_eV_per_angstrom": 0.118, "dopants": {"Lu": {"effective_coordination_number": 5.4, "oxygen_bond_angstrom": 2.22, "share_of_its_oxygens_on_Si": 0.43, "share_of_its_oxygens_on_Hf": 0.54}, "V": {"effective_coordination_number": 3.85, "oxygen_bond_angstrom": 1.729, "share_of_its_oxygens_on_Si": 0.22, "share_of_its_oxygens_on_Hf": 0.56}}, "Si_O_Si_bridges": 42, "oxygens_on_one_Si": 12, "O_O_bonds": 0}, "structure_from_the_learned_potentials": {"cell_angstrom": [10.5, 10.5, 29.0], "elements": "O Si O O O Si Si Si Si O O Si O O Si O O Si O O O Si O O O O O Si Si Si O O O O O Si O Si O Si O O O Si Si O O O Si Si O O Si O Si O O O O O O Si O O Si O O O O O O Si Hf O O Hf O Hf O Hf O O Hf O Hf O O O O O Hf Hf Hf O O Hf O O O Hf O Hf O Hf O O O O Hf Hf Hf Hf O Hf O O O Hf O O O O O Hf O Hf O O O O Hf O O O O Hf O O O O O Hf O O O O O O O O Lu Lu O Lu O O O O Lu O V Lu O Lu V O", "tags": "0001011010000111101011011110001101000101110000011001111010000110010101112222112111222211111122212211222211112211122221122121221111122111212222111111111111111111111111", "positions_angstrom": [[9.705, 2.914, 5.186], [5.353, 4.503, 6.596], [2.316, 9.972, 5.71], [5.995, 3.79, 10.53], [0.91, 6.389, 7.526], [8.524, 6.015, 11.94], [6.769, 9.934, 10.762], [0.956, 6.766, 5.927], [2.802, 7.247, 11.45], [6.154, 0.969, 7.792], [7.594, 1.298, 5.624], [10.492, 2.656, 8.336], [0.578, 3.699, 7.24], [7.585, 8.827, 9.865], [4.722, 2.827, 10.894], [2.072, 7.336, 9.985], [1.707, 10.029, 10.326], [9.18, 1.547, 5.962], [5.382, 10.034, 9.909], [6.654, 5.392, 6.217], [4.054, 4.136, 14.377], [1.433, 9.912, 11.929], [1.204, 1.643, 8.714], [2.323, 0.524, 12.646], [7.144, 6.236, 12.78], [7.529, 0.905, 10.639], [8.687, 4.382, 11.976], [7.882, 5.614, 7.223], [3.874, 9.891, 6.247], [2.011, 6.292, 8.712], [9.635, 6.476, 13.007], [6.314, 6.344, 9.764], [5.508, 2.968, 6.079], [2.197, 5.834, 12.03], [10.183, 0.298, 5.613], [0.75, 9.684, 6.176], [4.953, 0.424, 5.544], [7.63, 7.29, 9.48], [9.308, 1.839, 7.561], [2.028, 4.503, 11.117], [9.844, 0.238, 9.877], [3.377, 3.656, 11.158], [0.666, 5.363, 5.104], [6.073, 1.426, 6.226], [3.725, 6.947, 6.409], [9.153, 5.271, 6.378], [5.13, 4.514, 8.218], [1.806, 4.871, 9.515], [9.057, 1.477, 10.566], [10.303, 4.247, 5.919], [4.221, 5.457, 5.952], [9.606, 2.83, 9.727], [0.787, 0.116, 9.146], [3.7, 10.119, 17.174], [6.291, 4.781, 9.309], [3.804, 10.355, 7.811], [9.463, 1.907, 12.092], [2.442, 7.147, 5.473], [4.506, 8.368, 6.172], [0.769, 9.697, 7.809], [0.193, 8.203, 5.71], [8.763, 7.823, 15.966], [6.513, 9.42, 12.251], [7.91, 7.113, 7.873], [4.909, 0.551, 8.761], [2.085, 8.398, 12.392], [7.689, 4.542, 8.444], [4.425, 1.841, 9.645], [3.37, 6.848, 8.006], [4.349, 7.348, 11.739], [8.755, 6.612, 10.459], [9.89, 3.415, 12.497], [0.98, 6.57, 23.458], [0.972, 2.568, 21.89], [0.98, 5.093, 22.074], [4.478, 1.316, 23.47], [7.374, 10.408, 19.32], [3.348, 1.638, 17.147], [2.729, 5.419, 23.89], [0.785, 2.873, 19.454], [0.006, 9.646, 12.614], [3.287, 6.646, 19.88], [6.227, 3.979, 22.364], [6.23, 0.168, 23.896], [0.976, 1.313, 23.47], [7.976, 10.346, 22.075], [5.96, 4.5, 20.338], [1.863, 1.338, 18.616], [6.071, 8.52, 20.285], [10.228, 3.533, 17.777], [6.388, 6.687, 17.114], [3.418, 8.15, 16.516], [7.978, 6.569, 23.46], [4.474, 7.817, 21.882], [0.978, 10.348, 22.068], [3.836, 4.791, 16.348], [2.726, 2.61, 23.844], [7.973, 2.569, 21.884], [10.498, 10.136, 17.551], [8.005, 8.428, 19.52], [6.23, 7.859, 23.838], [7.977, 1.318, 23.468], [4.479, 10.344, 22.081], [2.728, 3.977, 22.368], [5.041, 5.292, 18.125], [1.663, 9.0, 15.361], [2.819, 9.679, 20.256], [7.725, 5.111, 16.856], [6.228, 9.231, 22.366], [9.727, 9.234, 22.354], [5.595, 3.311, 18.775], [1.042, 9.915, 19.38], [8.164, 8.15, 17.463], [4.478, 6.564, 23.465], [2.722, 7.862, 23.835], [9.72, 2.613, 23.846], [7.974, 7.819, 21.875], [1.668, 6.325, 18.818], [4.62, 1.567, 18.908], [9.729, 5.424, 23.888], [4.477, 5.093, 22.075], [7.513, 2.832, 18.749], [9.728, 7.864, 23.825], [5.161, 6.493, 20.081], [4.474, 2.565, 21.885], [2.726, 9.23, 22.36], [2.074, 4.317, 19.646], [2.482, 6.226, 16.954], [2.332, 3.417, 16.593], [7.23, 6.482, 19.139], [8.8, 4.824, 18.617], [9.729, 0.169, 23.886], [6.228, 5.418, 23.888], [9.792, 9.038, 20.194], [9.732, 1.13, 15.581], [8.271, 1.504, 20.05], [2.723, 0.167, 23.889], [10.14, 6.183, 18.924], [7.977, 5.096, 22.073], [0.98, 7.818, 21.871], [6.225, 2.61, 23.839], [9.726, 3.981, 22.369], [9.544, 3.72, 20.25], [10.13, 1.097, 19.853], [9.495, 9.075, 15.234], [4.991, 7.996, 17.992], [4.842, 3.124, 16.927], [1.706, 8.303, 18.312], [4.28, 8.708, 14.763], [4.448, 1.526, 15.045], [8.261, 5.245, 14.603], [5.692, 7.807, 13.255], [5.1, 2.265, 12.393], [0.413, 2.886, 15.844], [1.71, 1.035, 15.779], [9.761, 6.598, 15.655], [4.837, 6.476, 15.793], [0.818, 3.706, 11.797], [4.661, 9.899, 19.214], [7.322, 7.34, 15.286], [0.217, 10.341, 15.946], [0.35, 7.957, 13.82], [6.629, 3.475, 14.46], [3.149, 10.459, 14.407], [5.133, 2.854, 14.072], [9.943, 3.714, 14.123]]}, "structure_after_r2SCAN": {"cell_angstrom": [10.5, 10.5, 29.0], "elements": "O Si O O O Si Si Si Si O O Si O O Si O O Si O O O Si O O O O O Si Si Si O O O O O Si O Si O Si O O O Si Si O O O Si Si O O Si O Si O O O O O O Si O O Si O O O O O O Si Hf O O Hf O Hf O Hf O O Hf O Hf O O O O O Hf Hf Hf O O Hf O O O Hf O Hf O Hf O O O O Hf Hf Hf Hf O Hf O O O Hf O O O O O Hf O Hf O O O O Hf O O O O Hf O O O O O Hf O O O O O O O O Lu Lu O Lu O O O O Lu O V Lu O Lu V O", "tags": "0001011010000111101011011110001101000101110000011001111010000110010101112222112111222211111122212211222211112211122221122121221111122111212222111111111111111111111111", "positions_angstrom": [[9.705, 2.914, 5.186], [5.353, 4.503, 6.596], [2.316, 9.972, 5.71], [6.083, 3.721, 10.488], [0.91, 6.389, 7.526], [8.717, 5.93, 11.779], [6.768, 9.911, 10.793], [0.956, 6.766, 5.927], [2.984, 7.237, 11.392], [6.154, 0.969, 7.792], [7.594, 1.298, 5.624], [10.492, 2.656, 8.336], [0.578, 3.699, 7.24], [7.572, 8.783, 9.924], [4.767, 2.821, 10.817], [2.143, 7.341, 9.991], [1.86, 10.04, 10.212], [9.18, 1.547, 5.962], [5.389, 10.066, 9.932], [6.654, 5.392, 6.217], [4.318, 3.993, 14.06], [1.522, 9.864, 11.787], [1.204, 1.643, 8.714], [2.155, 0.572, 12.605], [7.344, 6.117, 12.617], [7.586, 0.848, 10.664], [8.881, 4.301, 11.8], [7.882, 5.614, 7.223], [3.874, 9.891, 6.247], [2.011, 6.292, 8.712], [9.837, 6.372, 12.833], [6.356, 6.318, 9.776], [5.508, 2.968, 6.079], [2.21, 5.906, 12.053], [10.183, 0.298, 5.613], [0.75, 9.684, 6.176], [4.953, 0.424, 5.544], [7.658, 7.268, 9.474], [9.308, 1.839, 7.561], [2.128, 4.543, 11.124], [9.91, 0.183, 9.884], [3.538, 3.799, 11.133], [0.666, 5.363, 5.104], [6.073, 1.426, 6.226], [3.725, 6.947, 6.409], [9.153, 5.271, 6.378], [5.13, 4.514, 8.218], [1.82, 4.891, 9.537], [9.108, 1.413, 10.563], [10.303, 4.247, 5.919], [4.221, 5.457, 5.952], [9.62, 2.785, 9.733], [0.836, 0.115, 9.124], [4.07, 10.147, 17.016], [6.308, 4.766, 9.301], [3.804, 10.355, 7.811], [9.591, 1.817, 12.074], [2.442, 7.147, 5.473], [4.506, 8.368, 6.172], [0.769, 9.697, 7.809], [0.193, 8.203, 5.71], [9.16, 7.855, 15.684], [6.451, 9.401, 12.272], [7.91, 7.113, 7.873], [4.909, 0.551, 8.761], [2.499, 8.536, 12.307], [7.689, 4.542, 8.444], [4.376, 1.862, 9.58], [3.37, 6.848, 8.006], [4.522, 7.107, 11.668], [8.871, 6.572, 10.318], [10.043, 3.336, 12.39], [1.473, 6.615, 23.069], [1.465, 2.613, 21.501], [1.473, 5.138, 21.685], [4.971, 1.361, 23.081], [7.802, 10.423, 18.976], [3.804, 1.672, 16.796], [3.222, 5.465, 23.501], [1.236, 2.911, 19.084], [0.136, 9.273, 12.29], [3.674, 6.683, 19.598], [6.72, 4.024, 21.975], [6.723, 0.213, 23.507], [1.469, 1.358, 23.08], [8.469, 10.392, 21.686], [6.444, 4.502, 19.931], [2.309, 1.371, 18.299], [6.544, 8.531, 19.915], [10.682, 3.616, 17.433], [6.769, 6.722, 16.773], [3.576, 8.282, 16.401], [8.471, 6.614, 23.071], [4.968, 7.862, 21.493], [1.471, 10.393, 21.679], [4.27, 4.816, 16.005], [3.22, 2.655, 23.455], [8.466, 2.614, 21.495], [10.901, 10.175, 17.265], [8.477, 8.418, 19.194], [6.723, 7.904, 23.449], [8.47, 1.363, 23.079], [4.972, 10.389, 21.692], [3.221, 4.023, 21.979], [5.416, 5.321, 17.778], [1.991, 9.003, 15.122], [3.31, 9.707, 19.881], [8.051, 5.072, 16.6], [6.721, 9.276, 21.977], [10.22, 9.279, 21.965], [6.132, 3.368, 18.313], [1.507, 9.997, 19.062], [8.558, 8.191, 17.164], [4.972, 6.609, 23.076], [3.215, 7.907, 23.446], [10.213, 2.659, 23.457], [8.467, 7.864, 21.486], [2.077, 6.309, 18.542], [5.124, 1.659, 18.524], [10.222, 5.469, 23.499], [4.97, 5.138, 21.686], [8.032, 2.835, 18.385], [10.221, 7.91, 23.436], [5.567, 6.536, 19.689], [4.968, 2.61, 21.496], [3.22, 9.275, 21.971], [2.526, 4.351, 19.296], [2.959, 6.256, 16.687], [2.767, 3.424, 16.311], [7.671, 6.489, 18.805], [9.221, 4.878, 18.324], [10.222, 0.215, 23.497], [6.721, 5.463, 23.499], [10.255, 9.102, 19.837], [10.117, 1.155, 15.277], [8.723, 1.496, 19.691], [3.216, 0.212, 23.5], [10.542, 6.256, 18.673], [8.47, 5.142, 21.684], [1.473, 7.864, 21.482], [6.718, 2.655, 23.45], [10.219, 4.026, 21.98], [10.02, 3.778, 19.895], [10.591, 1.154, 19.538], [9.904, 9.083, 14.947], [5.356, 7.944, 17.684], [5.32, 3.154, 16.48], [2.08, 8.312, 18.001], [4.529, 8.57, 14.662], [4.764, 1.358, 14.836], [8.452, 5.165, 14.409], [5.882, 7.594, 13.22], [5.147, 2.082, 12.231], [0.845, 2.87, 15.54], [2.127, 0.996, 15.508], [10.136, 6.599, 15.435], [5.558, 6.152, 15.24], [1.006, 3.607, 11.761], [5.193, 9.987, 18.889], [7.729, 7.406, 14.999], [0.602, 10.362, 15.651], [0.684, 7.749, 13.612], [6.936, 3.351, 14.122], [3.471, 10.346, 14.007], [5.414, 2.729, 13.87], [10.117, 3.704, 13.99]]}, "run_times": ["melt and quench of 2 cells with the learned potential PET-MAD, 64 runs (166 atoms): 2,154 to 5,784 s each on 4 vCPUs (AMD EPYC, Intel Xeon).", "r²SCAN relaxation, 128 runs (166 atoms): 105 to 1,331 s each on 16 vCPUs (AMD EPYC, Intel Xeon).", "HSE06 single point, 4 runs (166 atoms): 448 to 877 s each on 16 vCPUs (AMD EPYC, Intel Xeon)."]}